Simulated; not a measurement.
{"formula": "Zr4C2BiAs", "space_group": "P-6m2", "property": "orbital make-up of the electronic states", "method": {"name": "r²SCAN, with Löwdin's projections of the states", "program": "our DFT code", "known_error": "In our tests on 61 crystals, our DFT code and VASP agreed within 0.05 eV on a centre and 1 point on a share nine times in ten, but another choice of orbitals often changes a share by 10 to 60% of itself, and typically moves a centre by 0.1 eV, or by 0.3 for an early metal's d and 0.7 for a metal's p."}, "notes": ["Our DFT code projects the states on free atoms' orbitals, made orthogonal by Löwdin's method, and our own script averages over energy, so counts and shares are approximate.", "A shell's centre is the mean energy of the middle 80% of its filled states, over all its element's atoms, and its marks are the means around their 10% and 90% points. Its count includes its share of the bonds, so a formally empty shell has one too.", "Energies are from the Fermi level, and states are counted down to −17 eV. A shell may have gaps between its marks, so its centre is a mean and needn't be a level. Weight in a distant band can pull a mark far out, and the centre too.", "Densities of states are of both spins, and are converged to about 5%, except beside narrow peaks and in dips. Those at the Fermi level are averaged over about 0.1 eV, so beside a steep edge they take in its tail.", "The rest of the states lies in shells that aren't named, such as most elements' outer s, or in no orbital, as between the atoms. Most metals' empty p shells aren't projected on, so their neighbours' counts and shares take in part of that weight.", "These states are calculated without spin–orbit coupling, which would split Bi 6p."], "values": {"filled_shells": {"Zr 4d": {"electrons_per_atom": 2.9, "centre_eV": null, "lower_mark_eV": null, "upper_mark_eV": -0.4}, "C 2p": {"electrons_per_atom": 3.3, "centre_eV": -3.19, "lower_mark_eV": -4.6, "upper_mark_eV": -2.3}, "Bi 6s": {"electrons_per_atom": 1.7, "centre_eV": -11.65, "lower_mark_eV": -13.1, "upper_mark_eV": -7.9}, "Bi 6p": {"electrons_per_atom": 3.4, "centre_eV": -3.49, "lower_mark_eV": -6.0, "upper_mark_eV": -1.2}, "As 4s": {"electrons_per_atom": 1.5, "centre_eV": -10.84, "lower_mark_eV": -11.8, "upper_mark_eV": -8.8}, "As 4p": {"electrons_per_atom": 3.8, "centre_eV": -2.81, "lower_mark_eV": -4.8, "upper_mark_eV": -0.7}}, "states_at_the_fermi_level_per_eV_per_atom": 0.48, "mean_states_per_eV_per_atom_in_ranges_from_the_fermi_level": {"−1.5 to 0 eV": 0.4, "−0.3 to 0 eV": 0.49, "0 to 0.3 eV": 0.35, "0 to 1.5 eV": 0.4}, "shares_at_the_fermi_level_percent": {"Zr 4d": 66, "Bi 6p": 15, "As 4p": 8, "C 2p": 5, "Bi 6s": 1, "the rest": 4}, "states_at_the_fermi_level_per_eV_per_atom_of_its_element": {"Zr 4d": 0.63, "C 2p": 0.1, "Bi 6s": 0.049, "Bi 6p": 0.59, "As 4s": 0.009, "As 4p": 0.31}}, "structure": {"cell": {"a": 3.468, "c": 13.545}, "sites": [["Zr", "2g", 0, 0, 0.3607], ["Zr", "2h", "1/3", "2/3", 0.1793], ["C", "2i", "2/3", "1/3", 0.2673], ["Bi", "1a", 0, 0, 0], ["As", "1d", "1/3", "2/3", 0.5]], "relaxed_in": "r²SCAN", "starting_structure": "a calculated one from the Open Quantum Materials Database"}, "ground_state": {"method": "r²SCAN", "program": "our DFT code", "energy_above_hull_meV_per_atom": 37, "magnetic_order": "none"}, "notes_on_the_results": {"notes": ["Part of Zr 4d lies far down, among the s bands, which pull its lower mark down to −8.0 eV, and can pull its centre too, which comes out at −2.78 eV, so neither is given as a value.", "Within 1.5 eV of the Fermi level the density of states, per eV and atom and averaged over about 0.1 eV, is highest (0.58) at −0.70 eV. Within 1.5 eV of the Fermi level it is lowest (0.24) at the lower end of that range."]}, "run_times": {"this_property": ["Our DFT code, r²SCAN single point with density of states (8 atoms, 432 k-points, 2,420-point k-mesh for the density of states): 57 s on 4 vCPUs (AMD EPYC)."]}}